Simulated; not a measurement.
{"material": "amorphous Si₅₂B₂₄P₁₇Zn₇ oxide", "family": "silicate glasses and oxynitrides", "design": {"base": "Si", "second": "Zn", "second_percent": 7, "third": "P", "third_percent": 17, "fourth": "B", "fourth_percent": 24, "nitrogen": 0}, "nominal_atomic_percent": {"B": 8.29, "O": 65.46, "P": 5.87, "Si": 17.96, "Zn": 2.42}, "method": "One cell of this glass, which learned potentials quenched from the melt and DFT then relaxed. One cell's values scatter about the glass's. Springs kept the hot anions from pairing. So fast a quench leaves more disorder than a real glass has, and the composition may really crystallise or unmix. VASP then calculated the cells in r²SCAN+rVV10 at one k-point, without spin. A cell counts as relaxed if no force is over 0.15 eV/Å. A learned potential proposes how the ions follow a strain or a field, and directions in which it slides are pinned. That can leave one cell's modulus a fifth too high. The moduli are Voigt's averages, an upper bound. Neighbours are counted within 1.32 times the cation's usual distance to its three nearest anions, and their means are over the cations. The mean bond length averages each kind of bond's median. The formation energy is from the elements' crystals and molecules, whose runs had their own cutoff and k-meshes, with no correction. The electrons' responses are plain r²SCAN's. The spectrum is of independent electrons on a finer mesh, with the empty bands raised by HSE06's shift. Tauc's line is fitted where α is 30,000 to 200,000 per cm, and no gap is given where it ends well below the cells' lowest transitions. The index is at 633 nm, from ε∞ in a finite field, with that spectrum's dispersion.", "check_against_measurements": {"summary": "Against measurements on dense films and bulk glasses of oxides and oxynitrides, this method's mean error, and its root-mean-square error in a change, were: density 1% low and 5% (45 cases); Young's modulus 18% low and 21% (29 cases); index 1% high and 3% (34 cases); dielectric constant κ 3% low and 37% (76 cases); Tauc gap 13% low and 23% (31 cases, and 1 with no value). Over amorphous materials of all sorts, they were 1% high and 2% for 50 bond lengths, and 1% high and 13% for 53 coordination numbers. No formation energy or thermal conductivity was compared.", "properties": {"density": {"bar": "met", "least_change_taken_as_resolved": "12%"}, "Young's modulus": {"bar": "missed, with an error in a change of 21% (23% among films), against a bar of 11% and 64% for predicting no change", "least_change_taken_as_resolved": "26%"}, "refractive index": {"bar": "missed, with an error in a change of 4.1% among films, against a bar of 3.5% and 19% for predicting no change", "least_change_taken_as_resolved": "7%"}, "dielectric constant κ": {"bar": "missed, with an error in a change of 37% (45% among films), against a bar of 15% and 90% for predicting no change", "least_change_taken_as_resolved": "57%"}, "Tauc gap": {"bar": "missed, with an error in a change of 23%, against a bar of 9% and 39% for predicting no change", "least_change_taken_as_resolved": "26%"}, "mean bond length": {"bar": "missed, with an error in a change of 2.7% among films, against a bar of 2% and 22% for predicting no change", "least_change_taken_as_resolved": "4%"}, "mean coordination number": {"bar": "missed, with an error in a change of 13% (15% among films), against a bar of 10% and 69% for predicting no change", "least_change_taken_as_resolved": "17%"}}}, "atoms_in_the_cell": {"B": 8, "O": 64, "P": 6, "Si": 17, "Zn": 3}, "density_g_per_cm3": 2.459, "youngs_modulus_gpa": 48.65, "mean_coordination": 3.735, "mean_bond_length_angstrom": 1.586, "formation_energy_ev_per_atom": -2.652, "bulk_modulus_gpa": 28.563, "shear_modulus_gpa": 20.002, "failures": [], "structure_from_the_learned_potential": {"cubic_cell_side_angstrom": 11.001, "positions_angstrom": {"B": [[0.364, 5.968, 1.836], [4.396, 7.812, 1.389], [6.79, 8.92, 3.317], [1.44, 2.124, 6.269], [5.356, 7.416, 8.464], [10.366, 2.473, 7.514], [3.839, 9.527, 8.734], [0.882, 10.711, 6.241]], "O": [[4.365, 8.826, 2.413], [0.174, 7.136, 7.643], [5.549, 7.142, 1.189], [10.746, 8.163, 5.184], [2.516, 2.783, 0.913], [8.018, 6.984, 0.438], [9.6, 3.466, 7.985], [7.199, 8.809, 2.018], [2.163, 7.496, 5.984], [4.192, 3.815, 3.977], [6.666, 0.739, 10.406], [9.205, 10.207, 9.146], [6.423, 8.824, 10.64], [3.269, 7.567, 0.713], [8.717, 5.82, 8.602], [4.381, 6.311, 6.092], [3.718, 10.648, 7.988], [9.572, 4.121, 3.67], [0.721, 7.204, 2.285], [9.166, 3.788, 10.5], [2.496, 2.689, 5.66], [1.61, 0.793, 6.648], [1.29, 9.306, 0.84], [10.04, 5.652, 1.692], [8.675, 9.64, 4.964], [9.872, 1.242, 10.436], [2.283, 5.262, 4.945], [1.881, 2.402, 9.305], [6.647, 7.369, 8.085], [4.239, 4.057, 7.688], [2.3, 5.759, 8.178], [6.534, 7.856, 4.155], [4.264, 1.874, 10.203], [2.048, 9.209, 3.343], [0.31, 2.791, 6.572], [6.662, 10.22, 3.773], [6.691, 10.401, 6.284], [10.94, 2.792, 1.265], [4.702, 6.387, 9.052], [7.789, 4.655, 1.892], [6.2, 2.587, 8.601], [0.058, 5.193, 9.452], [1.645, 3.237, 3.31], [3.427, 4.427, 10.151], [6.221, 3.139, 0.364], [1.067, 9.558, 6.946], [6.387, 2.847, 3.105], [1.305, 7.424, 9.999], [10.522, 9.502, 2.93], [7.993, 6.597, 6.042], [0.079, 10.794, 5.15], [10.195, 1.16, 7.928], [5.81, 2.954, 5.842], [1.327, 5.073, 1.538], [3.115, 9.395, 9.881], [4.705, 8.616, 8.173], [8.032, 1.098, 4.89], [3.975, 9.555, 4.837], [6.424, 5.153, 4.429], [0.635, 10.758, 9.412], [6.717, 4.799, 7.385], [8.523, 6.431, 3.463], [8.41, 2.161, 1.425], [3.43, 7.201, 3.926]], "P": [[3.486, 8.762, 3.69], [7.496, 10.75, 5.03], [6.921, 7.888, 0.741], [3.138, 6.485, 5.352], [9.014, 5.113, 2.752], [10.245, 0.295, 9.261]], "Si": [[2.22, 8.441, 10.818], [7.548, 6.138, 7.538], [1.323, 3.449, 1.736], [2.989, 2.865, 10.361], [0.961, 6.355, 8.838], [9.587, 4.581, 9.158], [7.32, 6.485, 4.574], [3.696, 5.153, 8.744], [5.884, 2.061, 10.142], [2.671, 3.72, 4.437], [5.75, 3.534, 7.375], [7.145, 3.145, 1.696], [5.771, 3.664, 4.364], [10.21, 9.559, 4.529], [9.608, 2.518, 0.414], [0.821, 8.791, 2.291], [0.71, 8.054, 6.46]], "Zn": [[4.878, 10.105, 6.498], [2.225, 0.666, 8.712], [7.487, 10.202, 9.901]]}}, "structure_relaxed_by_dft": {"cubic_cell_side_angstrom": 10.998, "positions_angstrom": {"B": [[0.372, 5.979, 1.825], [4.394, 7.808, 1.404], [6.781, 8.914, 3.322], [1.416, 2.136, 6.267], [5.364, 7.414, 8.461], [10.321, 2.449, 7.504], [3.828, 9.519, 8.729], [0.88, 10.716, 6.245]], "O": [[4.37, 8.824, 2.428], [0.174, 7.139, 7.653], [5.55, 7.126, 1.211], [10.739, 8.166, 5.191], [2.532, 2.786, 0.907], [8.0, 6.995, 0.41], [9.554, 3.433, 7.996], [7.197, 8.792, 2.023], [2.163, 7.503, 5.993], [4.19, 3.83, 3.986], [6.698, 0.731, 10.348], [9.206, 10.178, 9.159], [6.379, 8.828, 10.669], [3.274, 7.574, 0.715], [8.713, 5.81, 8.614], [4.384, 6.336, 6.103], [3.726, 10.649, 7.99], [9.61, 4.162, 3.648], [0.75, 7.197, 2.306], [9.172, 3.78, 10.511], [2.467, 2.725, 5.668], [1.607, 0.804, 6.648], [1.273, 9.292, 0.837], [10.034, 5.692, 1.677], [8.665, 9.649, 4.961], [9.865, 1.229, 10.424], [2.291, 5.284, 4.956], [1.897, 2.405, 9.29], [6.662, 7.379, 8.093], [4.246, 4.069, 7.672], [2.309, 5.766, 8.183], [6.523, 7.854, 4.164], [4.282, 1.864, 10.202], [2.051, 9.211, 3.344], [0.266, 2.777, 6.563], [6.653, 10.216, 3.777], [6.69, 10.385, 6.289], [10.952, 2.774, 1.258], [4.714, 6.385, 9.049], [7.807, 4.658, 1.886], [6.206, 2.602, 8.59], [0.064, 5.152, 9.421], [1.651, 3.268, 3.302], [3.452, 4.419, 10.146], [6.249, 3.13, 0.347], [1.067, 9.563, 6.953], [6.382, 2.861, 3.09], [1.288, 7.385, 10.027], [10.513, 9.496, 2.932], [8.007, 6.599, 6.04], [0.073, 10.794, 5.155], [10.17, 1.129, 7.925], [5.816, 2.958, 5.833], [1.317, 5.073, 1.499], [3.086, 9.366, 9.858], [4.703, 8.61, 8.164], [7.997, 1.1, 4.894], [3.97, 9.558, 4.841], [6.425, 5.158, 4.423], [0.631, 10.756, 9.409], [6.716, 4.816, 7.374], [8.513, 6.441, 3.451], [8.419, 2.153, 1.436], [3.427, 7.213, 3.94]], "P": [[3.485, 8.771, 3.696], [7.482, 10.745, 5.035], [6.901, 7.879, 0.751], [3.143, 6.505, 5.363], [9.024, 5.14, 2.734], [10.234, 0.276, 9.257]], "Si": [[2.205, 8.423, 10.818], [7.559, 6.146, 7.538], [1.332, 3.453, 1.724], [3.005, 2.858, 10.352], [0.957, 6.341, 8.841], [9.578, 4.561, 9.156], [7.321, 6.487, 4.576], [3.706, 5.156, 8.74], [5.901, 2.056, 10.122], [2.666, 3.743, 4.442], [5.757, 3.544, 7.361], [7.157, 3.147, 1.69], [5.77, 3.671, 4.359], [10.201, 9.563, 4.53], [9.616, 2.5, 0.414], [0.819, 8.789, 2.297], [0.708, 8.057, 6.468]], "Zn": [[4.884, 10.042, 6.5], [2.218, 0.658, 8.691], [7.485, 10.154, 9.903]]}}, "run_times": ["melt and quench on the learned potential PET-MAD-S 1.6 (with VASP's single points, to correct its pressure), 6 runs (98 to 101 atoms): 5,895 to 13,423 s each on 4 vCPUs (AMD EPYC).", "r²SCAN+rVV10 relaxation in VASP, 6 runs (98 to 101 atoms): 655 to 2,079 s each on 16 vCPUs (AMD EPYC, Intel Xeon).", "r²SCAN response to a field in VASP, 4 runs (99 to 101 atoms): 833 to 2,782 s each on 16 vCPUs (AMD EPYC, Intel Xeon).", "r²SCAN+rVV10 force constants in VASP, 4 runs (99 to 101 atoms): 818 to 2,568 s each on 16 vCPUs (AMD EPYC, Intel Xeon).", "r²SCAN+rVV10 elastic constants in VASP, 6 runs (98 to 101 atoms): 1,675 to 3,442 s each on 16 vCPUs (AMD EPYC, Intel Xeon).", "HSE06 levels in VASP, 4 runs (99 to 101 atoms): 170 to 222 s each on 16 vCPUs (AMD EPYC, Intel Xeon).", "r²SCAN optical spectrum in VASP, 4 runs (99 to 101 atoms): 387 to 939 s each on 16 vCPUs (AMD EPYC).", "r²SCAN response to a field in VASP (again, by damped steps, as the Born charges had missed their sum rule), 3 runs (99 to 101 atoms): 1,057 to 5,117 s each on 16 vCPUs (AMD EPYC, Intel Xeon)."]}